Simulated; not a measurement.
{"formula": "Sr2FeO3I", "space_group": "P4/nmm", "property": "orbital make-up of the electronic states", "method": {"name": "r²SCAN+U+rVV10 (U = 2.5 eV on Fe), with Löwdin's projections of the states", "program": "our DFT code", "known_error": "In our tests on eleven compounds of Cr to Ni, VASP's U, which acts on other orbitals than our DFT code's, gave the d states 1 to 9 points more of the valence edge, in one made the lowest empty state another band's, and moved the d states' centre up by up to 0.4 eV and the anion's p down by up to 0.6 in the five where those were compared, while another choice of orbitals often changes a share by 10 to 60% of itself."}, "notes": ["Our DFT code projects the states on free atoms' orbitals, made orthogonal by Löwdin's method, and our own script averages over energy, so counts and shares are approximate.", "A shell's centre is the mean energy of the middle 80% of its filled states, over all its element's atoms, and its marks are the means around their 10% and 90% points. Its count includes its share of the bonds, so a formally empty shell has one too.", "What a shell has below the lowest energy that is counted, as in the 2s bands of N, O and F, is left out, so its count can be short.", "Energies are from the valence-band top, and states are counted down to −12 eV. A shell may have gaps between its marks, so its centre is a mean and needn't be a level. Weight in a distant band can pull a mark far out, and the centre too.", "The U lowers the filled states of the shell that it acts on and raises the empty ones, so these figures depend on its size.", "The shares of the highest filled and the lowest empty state are means over any states that are degenerate with them. Those within 0.3 eV can differ, since a flatter band nearby can outweigh that state.", "The rest of the states lies in shells that aren't named, such as most elements' outer s, or in no orbital, as between the atoms. Most metals' empty p shells aren't projected on, so their neighbours' counts and shares take in part of that weight.", "The empty d shell of Sr is projected on for the shares, and not for the counts.", "The d shell of Sr is wide enough to take in part of the neighbours' states, so its weight in the filled states can be too high.", "These states are calculated without spin–orbit coupling, which would split I 5p.", "The remaining notes are on the crystal's structure and ground state.", "In our tests on oxides, the gap in r²SCAN with a U missed measured ones by 0.5 eV on average, and was about as often too wide as too narrow.", "With spin–orbit coupling a gap in r²SCAN+U+rVV10 is usually too narrow, so it needn't be nearer the real one than the gap without.", "r²SCAN+U+rVV10 can choose the wrong magnetic order, or give one to a crystal that really has none."], "caution": "The crystal's structure or ground state is in some doubt; see the notes after the results.", "values": {"filled_shells": {"Fe 3d": {"electrons_per_atom": 5.7, "centre_eV": -5.53, "lower_mark_eV": -6.5, "upper_mark_eV": -1.7}, "O 2p": {"electrons_per_atom": 5.3, "centre_eV": -2.37, "lower_mark_eV": -4.7, "upper_mark_eV": -1.0}, "I 5p": {"electrons_per_atom": 5.6, "centre_eV": -1.34, "lower_mark_eV": -2.5, "upper_mark_eV": -0.3}}, "shares_within_0.3_eV_of_the_valence_band_top_percent": {"I 5p": 86, "Sr 4d": 6, "O 2p": 6, "Fe 3d": 1, "the rest": 1}, "shares_within_0.3_eV_of_the_conduction_band_bottom_percent": {"Fe 3d": 84, "O 2p": 11, "Sr 4d": 3, "the rest": 2}, "shares_of_the_highest_filled_state_percent": {"I 5p": 91, "Sr 4d": 6, "O 2p": 2, "the rest": 1}, "shares_of_the_lowest_empty_state_percent": {"Fe 3d": 83, "O 2p": 11, "Sr 4d": 5, "the rest": 1}}, "structure": {"origin_choice": 2, "cell": {"a": 3.956, "c": 16.45}, "sites": [["Sr", "2c", 0.25, 0.25, 0.0833], ["Sr", "2c", 0.25, 0.25, 0.2961], ["Fe", "2c", 0.25, 0.25, 0.8208], ["O", "2c", 0.25, 0.25, 0.9357], ["O", "4f", 0.75, 0.25, 0.1986], ["I", "2c", 0.25, 0.25, 0.5973]], "relaxed_in": "r²SCAN+U+rVV10 (U = 2.5 eV on Fe)", "starting_structure": "a calculated one from the Open Quantum Materials Database"}, "ground_state": {"method": "r²SCAN+U+rVV10", "program": "our DFT code", "energy_above_hull_meV_per_atom": 0, "magnetic_order": "antiferromagnetic"}, "notes_on_the_results": {"notes": ["The remaining notes are on the crystal's structure and ground state.", "The ground state's band edges weren't searched for again with spin–orbit coupling, so its gap with that may be too wide."]}, "run_times": {"this_property": ["Our DFT code, r²SCAN+U+rVV10 single point with density of states, 2 runs (28 atoms, 75 k-points, 400-point k-mesh for the density of states, spin-polarised): 3.5 to 3.9 min each on 16 vCPUs (Intel Xeon).", "Of these, the runs added for the analysis of the shells (methods run: r²SCAN+U+rVV10) used 62 vCPU-minutes.", "Of these, the runs added for the analysis of the band edges (methods run: r²SCAN+U+rVV10) used 56 vCPU-minutes.", "A calculation may also rest on runs that weren't added for it."]}}